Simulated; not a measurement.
{"material": "Yb₃Ge₅ on ZnO(0001)", "family": "contacts to zinc oxide and gallium oxide", "design": {"semiconductor": "ZnO", "face": "(0001)", "contact": "Yb3Ge5"}, "name": "Yb₃Ge₅ on ZnO(0001)", "semiconductor": "ZnO", "semiconductor_face": "(0001)", "contact": "Yb3Ge5", "contact_structure": "AlB₂ type with ordered vacancies", "contact_space_group": "P-62m", "spin": "none, so any magnetic order is left out", "terminating_element": null, "segregated_element": null, "method": "Periodic cells of alternating semiconductor and contact, each with two interfaces and its own orientation of the contact, which takes the strain. The learned potential PET-MAD chose each cell's endings and arrangement. Our DFT code then relaxed all but the semiconductor's middle in r²SCAN (PAW, 480 eV). A barrier joins r²SCAN's Fermi level to the bulk's HSE06 band edges through the electrostatic potential in that middle, with spin–orbit coupling in the valence edge. It is the named face's, and the interface energy is the mean of that face's and the opposite one's. The interface energy is against the bulk semiconductor and the strained contact, whose strain energy is the learned potential's, at the chemical potentials given, which are in the middle of any range that is left free, and against the pure element for any added atoms. That with no reservoir has each cell at the potentials that favour it least, of those that the two crystals allow. A relaxation has settled once its forces are under 0.12 eV/Å and the next step promises under 0.03 eV, or once they are under 0.35 eV/Å and two steps have gained under 0.03 eV.", "check_against_measurements": {"summary": "This method failed its comparison with measurements on such contacts. Against published electron barriers of 28 contacts on ZnO and β-Ga₂O₃, it was 0.57 eV off (root mean square), and 0.28 eV too low on average. The difference between two contacts was 0.75 eV off, which is worse than the 0.25 eV of predicting none, as it makes barriers vary with the metal far more than measured ones do. Compounds and interface energies are unchecked. That comparison came before the search was made to favour stoichiometric faces, and a rerun of most of its cases was still worse than predicting none. The calculated gaps of ZnO and β-Ga₂O₃ are only 2.50 and 4.19 eV, against a measured 3.35 (as quoted in Allen's thesis, University of Canterbury, 2008) and 4.88 (as quoted by Mock et al., Physical Review B 96, 245205, 2017), so hole barriers are probably too low. So these values are this method's, and aren't known to be a real contact's.", "properties": {}}, "notes": ["on this polar face the barrier is rough, as the potential's slope in the semiconductor's middle is followed in a straight line to the face", "every interface is clean and at 0 K; the search lets the outer 3 to 4 Å of each crystal mix, which for a reactive metal can take up most or all of the contact, as that may be only 11 Å thick", "the search is short and can miss the lowest arrangement, and the barriers have no image lowering or band bending", "the k-mesh is shifted to leave out the zone's centre, so states at a band's very edge aren't sampled; a negative barrier means that the Fermi level lies in the band, and its size is rough", "VASP supplied the band edges' small steps from the k-mesh to the true extrema, and the spin–orbit shift", "in choosing the cells, any more or less O than a stoichiometric face has was priced at whichever end of the semiconductor's range of chemical potentials favours it least", "the search could add or remove outer atoms, so the element that meets the contact needn't be the one that usually ends this face"], "caution": "Some of these results are doubtful; see the notes after them.", "electron_barrier_eV": -0.4, "hole_barrier_eV": 2.9, "hse06_band_gap_eV": 2.5, "interface_energy_J_per_m2": -2.99, "interface_energy_with_no_reservoir_J_per_m2": -0.22, "values_are": "means over the cells", "cells_without_a_result": 0, "barrier_standard_error_eV": 0.27, "barrier_standard_error_is": "from the 0.27 eV by which such a contact's cells usually scatter", "chemical_potentials_against_the_elements_eV": {"Zn": -1.64, "O": -1.64, "Yb": -0.88, "Ge": -0.53}, "cells": [{"contact_face": "(0001)", "contact_strains_percent": [-5.7, -5.7], "area_angstrom2": 36.3, "formula": "Ge15O37Yb14Zn32", "electron_barrier_eV": -0.4, "hole_barrier_eV": 2.9, "interface_energy_J_per_m2": -2.99, "rough_electron_barrier_at_the_opposite_face_eV": -0.39, "depth_of_the_deepest_atom_whose_bonding_differs_from_the_bulks_angstrom": 5.5, "k_mesh": [6, 6, 1], "largest_force_eV_per_angstrom": 0.089, "relaxation_settled": true, "thickest_mixed_layer_angstrom": 2.8, "contact_atoms": 29, "contact_atoms_over_3.6_angstrom_from_the_semiconductors": 14, "structure_from_the_learned_potential": {"lattice_angstrom": [[6.478, 0.0, 0.0], [-3.239, 5.61, 0.0], [0.075, -1.64, 40.359]], "species": ["Ge", "Ge", "Ge", "Ge", "Ge", "O", "O", "Yb", "Yb", "Yb", "O", "O", "O", "O", "Zn", "Zn", "Zn", "Zn", "O", "O", "O", "O", "Zn", "Zn", "Zn", "Zn", "O", "O", "O", "O", "Zn", "Zn", "Zn", "Zn", "O", "O", "O", "O", "Zn", "Zn", "Zn", "Zn", "O", "O", "O", "O", "Zn", "Zn", "Zn", "Zn", "O", "O", "O", "O", "Zn", "Zn", "Zn", "Zn", "O", "O", "O", "O", "Zn", "Zn", "Zn", "Zn", "Zn", "Zn", "Zn", "O", "O", "O", "Zn", "Yb", "Yb", "O", "O", "O", "O", "Yb", "Yb", "Yb", "Ge", "Ge", "Ge", "Ge", "Ge", "Yb", "Yb", "Yb", "Ge", "Ge", "Ge", "Ge", "Ge", "Yb", "Yb", "Yb"], "cartesian_positions_angstrom": [[4.013, 1.429, -16.216], [0.178, 3.14, -16.119], [0.199, 0.177, -15.529], [2.571, 3.311, -15.48], [-0.509, 5.272, -15.002], [-0.304, 0.745, -13.766], [2.618, 2.889, -13.613], [-1.532, 2.754, -13.445], [1.648, 4.755, -12.672], [1.648, 1.034, -12.526], [4.873, 2.795, -10.999], [3.271, 0.022, -10.952], [3.227, 5.58, -10.872], [1.578, 2.85, -10.852], [-1.603, 4.612, -10.197], [3.293, 1.934, -10.171], [-0.066, 1.882, -10.148], [1.611, 4.676, -9.926], [-1.608, 4.668, -8.238], [3.244, 1.878, -8.222], [-0.006, 1.868, -8.2], [1.619, 4.679, -8.046], [4.859, 2.809, -7.515], [-3.195, 5.62, -7.498], [3.203, 0.024, -7.497], [1.617, 2.766, -7.494], [0.008, 0.004, -5.55], [4.858, 2.808, -5.567], [-0.007, 5.617, -5.55], [1.619, 2.8, -5.547], [1.619, 4.677, -4.899], [3.242, 1.874, -4.885], [-1.618, 4.672, -4.884], [-0.004, 1.871, -4.887], [1.619, 4.675, -2.929], [3.239, 1.87, -2.929], [-1.619, 4.675, -2.929], [0.0, 1.87, -2.929], [0.0, 0.0, -2.296], [4.858, 2.805, -2.296], [0.0, 5.61, -2.296], [1.619, 2.805, -2.296], [0.0, 0.0, -0.316], [4.858, 2.805, -0.316], [0.0, 5.61, -0.316], [1.619, 2.805, -0.316], [1.619, 4.675, 0.316], [3.239, 1.87, 0.316], [-1.619, 4.675, 0.316], [0.0, 1.87, 0.316], [1.619, 4.675, 2.296], [3.239, 1.87, 2.296], [-1.619, 4.675, 2.296], [0.0, 1.87, 2.296], [0.0, 0.0, 2.929], [4.858, 2.805, 2.929], [0.0, 5.61, 2.929], [1.619, 2.805, 2.929], [0.001, -0.087, 4.891], [4.85, 2.769, 4.912], [0.009, 5.669, 4.932], [1.629, 2.853, 4.95], [1.583, 4.705, 5.622], [3.241, 1.917, 5.685], [-1.604, 4.632, 5.562], [0.047, 1.846, 5.443], [-0.515, 4.095, 7.713], [-4.092, 6.743, 7.552], [1.488, 0.678, 7.482], [2.914, 1.904, 7.702], [-1.208, 2.536, 8.898], [1.382, 4.932, 7.849], [-0.625, 3.417, 10.466], [3.796, 0.755, 9.66], [3.107, 3.892, 9.145], [-1.359, 5.101, 9.986], [-0.011, 2.644, 11.979], [2.111, 5.507, 11.188], [2.961, 2.309, 11.202], [1.11, 0.604, 11.857], [-1.908, 1.705, 12.819], [1.776, 3.807, 12.709], [-2.708, 3.547, 15.136], [-0.199, 0.287, 14.964], [3.815, -0.242, 15.115], [-0.309, 3.101, 15.288], [2.176, 1.595, 14.951], [1.691, -0.298, 17.438], [1.649, 3.47, 17.478], [-1.716, 1.644, 17.454], [2.656, 1.589, 19.798], [4.27, -0.26, 19.745], [-0.526, 3.471, 19.812], [-2.94, 3.904, 19.863], [0.252, 1.135, 19.71], [1.643, -0.239, 22.216], [1.557, 3.417, 22.136], [-1.697, 1.715, 22.016]]}, "structure_relaxed_in_r2scan": {"lattice_angstrom": [[6.478, 0.0, 0.0], [-3.239, 5.61, 0.0], [0.02, -1.769, 39.344]], "species": ["Ge", "Ge", "Ge", "Ge", "Ge", "O", "O", "Yb", "Yb", "Yb", "O", "O", "O", "O", "Zn", "Zn", "Zn", "Zn", "O", "O", "O", "O", "Zn", "Zn", "Zn", "Zn", "O", "O", "O", "O", "Zn", "Zn", "Zn", "Zn", "O", "O", "O", "O", "Zn", "Zn", "Zn", "Zn", "O", "O", "O", "O", "Zn", "Zn", "Zn", "Zn", "O", "O", "O", "O", "Zn", "Zn", "Zn", "Zn", "O", "O", "O", "O", "Zn", "Zn", "Zn", "Zn", "Zn", "Zn", "Zn", "O", "O", "O", "Zn", "Yb", "Yb", "O", "O", "O", "O", "Yb", "Yb", "Yb", "Ge", "Ge", "Ge", "Ge", "Ge", "Yb", "Yb", "Yb", "Ge", "Ge", "Ge", "Ge", "Ge", "Yb", "Yb", "Yb"], "cartesian_positions_angstrom": [[4.098, 1.505, -15.86], [0.235, 3.179, -15.927], [0.198, 0.312, -15.446], [2.609, 3.398, -15.308], [-0.593, 5.281, -14.846], [-0.245, 0.965, -13.59], [2.699, 3.051, -13.367], [-1.532, 2.851, -13.273], [1.756, 4.961, -12.708], [1.685, 1.206, -12.486], [4.884, 2.799, -10.966], [3.277, 0.034, -10.993], [3.203, 5.565, -10.88], [1.574, 2.78, -10.784], [-1.6, 4.643, -10.225], [3.309, 1.915, -10.142], [-0.08, 1.841, -10.118], [1.579, 4.623, -9.983], [-1.611, 4.667, -8.25], [3.247, 1.87, -8.195], [-0.02, 1.852, -8.171], [1.606, 4.664, -8.087], [4.857, 2.816, -7.509], [-3.212, 5.593, -7.512], [3.206, 0.009, -7.503], [1.611, 2.762, -7.504], [0.004, -0.009, -5.551], [4.858, 2.804, -5.552], [-0.006, 5.608, -5.547], [1.618, 2.793, -5.545], [1.617, 4.668, -4.906], [3.24, 1.868, -4.896], [-1.62, 4.67, -4.892], [-0.004, 1.861, -4.899], [1.619, 4.675, -2.929], [3.239, 1.87, -2.929], [-1.619, 4.675, -2.929], [0.0, 1.87, -2.929], [0.0, 0.0, -2.296], [4.858, 2.805, -2.296], [0.0, 5.61, -2.296], [1.619, 2.805, -2.296], [0.0, 0.0, -0.316], [4.858, 2.805, -0.316], [0.0, 5.61, -0.316], [1.619, 2.805, -0.316], [1.619, 4.675, 0.316], [3.239, 1.87, 0.316], [-1.619, 4.675, 0.316], [0.0, 1.87, 0.316], [1.619, 4.675, 2.296], [3.239, 1.87, 2.296], [-1.619, 4.675, 2.296], [0.0, 1.87, 2.296], [0.0, 0.0, 2.929], [4.858, 2.805, 2.929], [0.0, 5.61, 2.929], [1.619, 2.805, 2.929], [0.057, -0.031, 4.903], [4.798, 2.772, 4.902], [0.01, 5.672, 4.919], [1.625, 2.79, 4.947], [1.621, 4.689, 5.296], [3.237, 1.893, 5.773], [-1.576, 4.614, 5.62], [-0.015, 1.89, 5.605], [-0.27, 3.837, 7.626], [-4.062, 6.577, 7.746], [1.548, 0.469, 7.709], [2.901, 1.83, 7.778], [-1.27, 2.486, 8.988], [1.368, 4.828, 8.333], [-0.599, 3.518, 10.428], [3.761, 0.702, 9.814], [3.173, 3.757, 9.117], [-1.472, 5.188, 10.076], [0.01, 2.678, 11.938], [1.989, 5.68, 11.418], [2.97, 2.414, 11.221], [0.964, 0.679, 11.845], [-1.915, 1.831, 12.791], [1.75, 3.844, 12.617], [-2.727, 3.684, 15.015], [-0.133, 0.447, 14.767], [3.904, -0.172, 15.032], [-0.344, 3.155, 15.128], [2.238, 1.626, 14.869], [1.784, -0.31, 17.198], [1.616, 3.529, 17.192], [-1.854, 1.769, 17.184], [2.499, 1.608, 19.38], [4.142, -0.205, 19.344], [-0.513, 3.372, 19.382], [-2.907, 3.878, 19.414], [0.072, 0.908, 19.209], [1.732, -0.266, 21.594], [1.538, 3.43, 21.534], [-1.802, 1.777, 21.49]]}}], "notes_on_the_results": {"notes": ["in cell 1 one or more of the contact's atoms have at least four O neighbours, as in their oxide, which the mixed layer's thickness can miss; the barrier is that of this reacted interface", "in cell 1 the two interfaces together hold much more O than the semiconductor's formula gives, as the search could add and remove atoms; a real contact with less O to draw on could have another barrier", "at electron barriers under 0.37 eV the Fermi level is inside r²SCAN's own conduction band, whose electrons may hold the barrier up", "in its cell the two crystals have mixed, so the interface isn't abrupt: the barrier there is that of the mixed layer found, and not of the contact's own crystal and face, and the interface energy includes the heat of that reaction, as far as this thin cell and short search let it go", "the search could add or remove atoms at the chemical potentials given, as if from a reservoir, and the interface energy includes what that gained; had the two crystals been their only source, with pure elements left over, the same cells would give −0.22 J/m², or less if those elements reacted in turn", "the learned potential has this contact's own cell up to 6% from r²SCAN's, so its choice of cells, and the strain energy that the interface energy rests on, are less sure"]}, "run_times": ["structure search with the learned potential PET-MAD (98 atoms): 312 s on 16 vCPUs (Intel Xeon).", "r²SCAN relaxation in our DFT code (98 atoms): 738 s on 16 vCPUs (AMD EPYC).", "r²SCAN single point in our DFT code (98 atoms): 699 s on 16 vCPUs (AMD EPYC)."]}